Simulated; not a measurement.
{"formula": "Ti3Ir2Pt", "space_group": "P4/mmm", "property": "Mössbauer parameters", "of": {"nucleus": "193Ir"}, "method": {"name": "r²SCAN", "program": "dft", "known_error": "These runs use the DFT code's usual PAW data, as the ground state did."}, "notes": ["The hyperfine field rests on the calculated magnetic order, leaves out its orbital and dipolar parts, which can be as large, and isn't given as a value. It has hardly been tested at this nucleus, and may be several times off.", "Spin–orbit coupling is left out, which can move the gradients at and beside Ir and Pt. In our tests it moved some heavy elements' by next to nothing, and Bi's in Bi₂Se₃ by over half.", "The gradients are those of the magnetic state, whose order, uneven filling of the orbitals or slight distortion can give a site a gradient or an asymmetry that the structure's symmetry forbids.", "The remaining notes are on the crystal's structure and ground state.", "r²SCAN can give a metal moments that are too large, or that the real one lacks, and can choose the wrong order."], "caution": "The crystal's structure or ground state is in some doubt; see the notes after the results.", "structure": {"cell": {"a": 2.893, "c": 10.818}, "sites": [["Ti", "1a", 0, 0, 0], ["Ti", "2g", 0, 0, 0.3235], ["Ir", "2h", 0.5, 0.5, 0.1577], ["Pt", "1d", 0.5, 0.5, 0.5]], "relaxed_in": "r²SCAN", "starting_structure": "a calculated one from the Alexandria database"}, "values": {"sites": {"Ir": {"isomer_shift_mm_per_s": 1.41, "quadrupole_splitting_mm_per_s": 1.56, "Vzz_1e21_V_per_m2": 10.1, "asymmetry": 0, "Vzz_axis": "along c", "contact_hyperfine_field_T": null}}}, "ground_state": {"method": "r²SCAN", "program": "dft", "energy_above_hull_meV_per_atom": 24, "magnetic_order": "antiferromagnetic", "kind_of_order_is_decided_in_this_method": false}, "notes_on_the_results": {"notes": ["The parameters are for atoms at rest. Velocities are for the γ ray of 73 keV. The splitting has the sign of eQVzz, for the ground level's tabulated quadrupole moment Q of +751 mb (Stone, IAEA, INDC(NDS)-0833, 2021).", "At Ir the calculation gives a contact hyperfine field of size 11.1 T.", "By Löwdin's projections in the DFT code, Ir's d orbitals hold 7.98 electrons, and dxy + dx²−y² − (dxz + dyz)/2 − dz² is −0.05, with z along the axis of Vzz. These counts move charge from anions to cations, so they compare only between sites with like neighbours, and to about 0.03 electron. A positive imbalance makes Vzz more positive, but uneven p orbitals, which aren't counted, often outweigh it.", "The isomer shift is against Ir metal, from the density at the nucleus by a straight line that is fitted to the measured shifts of 7 sites. So few sites make the known error itself unsure, and five of them are complex ions, which we calculated in salts of our own choice.", "The remaining notes are on the crystal's structure and ground state.", "The magnetic order is undecided, since the lowest states are too close to rank with confidence."]}, "run_times": {"this_property": ["r²SCAN single point with electric field gradients (12 atoms, 968 k-points, spin-polarised): 7.2 min on 4 vCPUs (Intel Xeon).", "r²SCAN single point with electric field gradients on a coarser k-mesh as a check (12 atoms, 576 k-points, spin-polarised): 3.9 min on 4 vCPUs (Intel Xeon).", "r²SCAN single point (12 atoms, 576 k-points, spin-polarised): 18 s on 16 vCPUs (AMD EPYC).", "Together these used 49 vCPU-minutes."]}}